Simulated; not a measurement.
{"formula": "Ti6Rh5Cu", "space_group": "Immm", "property": "electric field gradients and quadrupole couplings", "method": {"name": "r²SCAN", "program": "dft", "known_error": "In our tests on 74 crystals, none a known magnet or with a U, 83 quadrupole couplings lay typically 10% from the measured ones, but small ones can be far off, and in four salts with nearly degenerate d orbitals Fe's Mössbauer splittings were mostly 1.6 to 3 times too large."}, "notes": ["The gradients are for atoms at rest. Vzz is the tensor's principal value of largest size. A coupling is the size of eQVzz/h, for the isotope's tabulated quadrupole moment Q (Stone, IAEA, INDC(NDS)-0833, 2021). A site's number counts its element's sites in the structure's order.", "The gradients are those of the magnetic state, whose order, uneven filling of the orbitals or slight distortion can give a site a gradient or an asymmetry that the structure's symmetry forbids. Where it makes a site's atoms differ, the largest is given. An NQR line leaves out the hyperfine field of that order, which would split it."], "caution": "Some of these results are doubtful; see the notes after them.", "structure": {"cell": {"a": 4.184, "b": 6.673, "c": 12.584}, "sites": [["Ti", "4g", 0, 0.2508, 0], ["Ti", "8l", 0, 0.2496, 0.3337], ["Rh", "2b", 0, 0.5, 0.5], ["Rh", "4i", 0, 0, 0.1684], ["Rh", "4j", 0.5, 0, 0.3369], ["Cu", "2c", 0.5, 0.5, 0]], "relaxed_in": "r²SCAN", "starting_structure": "a calculated one from the Alexandria database"}, "values": {"sites": {"Ti1": {"Vzz_1e21_V_per_m2": 0.77, "asymmetry": 0.2, "isotope": "49Ti", "quadrupole_coupling_size_MHz": 4.6, "highest_NQR_line_MHz": 0.982}, "Ti2": {"Vzz_1e21_V_per_m2": 0.61, "asymmetry": 0.03, "isotope": "49Ti", "quadrupole_coupling_size_MHz": 3.62, "highest_NQR_line_MHz": 0.775}, "Rh1": {"Vzz_1e21_V_per_m2": 0.41, "asymmetry": 0.19}, "Rh2": {"Vzz_1e21_V_per_m2": 2.79, "asymmetry": 0.07}, "Rh3": {"Vzz_1e21_V_per_m2": 3.51, "asymmetry": 0.06}, "Cu": {"Vzz_1e21_V_per_m2": 2.99, "asymmetry": 0.03, "Vzz_axis": "along b", "isotope": "63Cu", "quadrupole_coupling_size_MHz": 15.9, "highest_NQR_line_MHz": 7.95}}}, "ground_state": {"method": "r²SCAN", "program": "dft", "energy_above_hull_meV_per_atom": 40, "magnetic_order": "antiferromagnetic", "kind_of_order_is_decided_in_this_method": false}, "notes_on_the_results": {"notes": ["By Löwdin's projections, Cu's d orbitals hold 9.67 electrons, and dxy + dx²−y² − (dxz + dyz)/2 − dz² is +0.02, with z along the axis of Vzz. These counts move charge from anions to cations, so they compare only between sites with like neighbours, and to about 0.03 electron. A positive imbalance makes Vzz more positive, but uneven p orbitals, which aren't counted, often outweigh it.", "At Ti1, Ti2, Rh1, Rh2 and Rh3, a coarser mesh of k-points may change the gradient by up to a quarter, or by 0.04 × 10²¹ V/m² where it is small.", "The remaining notes are on the crystal's structure and ground state.", "The magnetic order is undecided, since the lowest states are too close to rank with confidence. Only some starts reach its moments, and DFT often gives such a metal moments that the real one lacks, so this one's may not be real."]}, "run_times": {"this_property": ["r²SCAN single point with electric field gradients, 2 runs (24 atoms, spin-polarised): 73 s (270 k-points) and 2.3 min (560 k-points) on 16 vCPUs (AMD EPYC).", "r²SCAN single point (24 atoms, 240 k-points, spin-polarised): 94 s on 16 vCPUs (AMD EPYC).", "Together these used 82 vCPU-minutes."]}}